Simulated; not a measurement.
{"material": "amorphous Si₀.₇Ge₀.₃O₂ on 4H-SiC", "family": "amorphous insulators on GaN and silicon carbide", "design": {"channel": "4H-SiC", "host": "Si", "guest": "Ge", "share": 0.3, "nitrogen": 0}, "what": "one cell of amorphous Si₀.₇Ge₀.₃O₂", "formula": "Ge12O80Si28", "method": "Quenched from the melt with the learned potential PET-MAD, which also gave the vibrations, and relaxed with its cell in r²SCAN (our DFT code). The gap with vibrations is from one snapshot, so its difference from the gap at rest is noisy. A gap is at Γ. It passes over one filled level for every 20 anions, and up to as many empty ones that are spread over fewer than ten atoms. The optical permittivity is from r²SCAN in VASP.", "check_against_measurements": {"summary": "Barriers for holes were compared with 18 photoemission values from three groups, mostly of simple oxides on GaN. A change of insulator within one group's values was 0.63 eV off, against 1.03 eV for predicting no change, but among the metal oxides alone it was hardly better than predicting no change. Barriers for electrons failed the same check (1.6 eV off, no better than no change), and oxynitrides, the interface's own dipole and the other properties are unchecked.", "properties": {"barrier for holes": {"bar": "missed, with an error in a change of 0.63 eV, where 0.5 was allowed and predicting no change gives 1.03", "least_change_taken_as_resolved": "0.65 eV"}}, "failed": {"barrier for electrons": "an error in a change of 1.63 eV, against a bar of 0.50 and 1.60 for predicting no change"}}, "known_limit": "Against 12 measured cases on GaN and SiC, ten of this method's conduction edges were within about 0.8 eV, as often high as low. MgO's was about 3 eV too low, and that of an oxide of Al and Ti 1.5 eV too high. So a change in the barrier for electrons between insulators was no better than predicting none.", "caveats": ["By our own rule, a cell is partly crystallised if its cations' strongest Bragg peak is over half a perfect crystal's. Glassy ones have 0.15 to 0.4 of it, and some lie between.", "The hybrid's gaps of these glasses can miss those of real films by about 2 eV either way. Silica's is 9.9 eV against a measured 8.9 (Afanas'ev and Stesmans, 2000), and MgO's barriers on GaN are 2.3 eV for holes and 0.1 for electrons, against a measured 1.2 and 2.8 (Supardan and colleagues, 2019)."], "quench_ps": 13.8, "partly_crystallised": false, "density_g_cm3": 2.494, "optical_permittivity_zz": 2.181, "gap_ev": {"r2scan": 4.287, "hse06": 4.176, "dielectric_dependent_pbe0": 7.03, "dielectric_dependent_pbe0_with_vibrations": 7.238}, "cations": {"Ge": {"anions_around": 4.0, "median_bond_angstrom": 1.747}, "Si": {"anions_around": 4.036, "median_bond_angstrom": 1.623}}, "largest_force_left_ev_angstrom": 0.047, "structure_from_learned_potential": {"lattice_angstrom": [[12.507, 0.0, 0.0], [0.0, 12.507, 0.0], [0.0, 0.0, 12.507]], "sites_fractional": [["O", 0.6785, 0.2252, 0.7484], ["Ge", 0.3208, 0.9929, 0.5169], ["O", 0.379, 0.5901, 0.1112], ["O", 0.7883, 0.4278, 0.9704], ["Si", 0.5868, 0.1128, 0.146], ["O", 0.9602, 0.7252, 0.2189], ["Ge", 0.0292, 0.2318, 0.818], ["O", 0.9536, 0.058, 0.2077], ["O", 0.337, 0.2434, 0.5439], ["Ge", 0.0185, 0.5984, 0.7908], ["O", 0.2183, 0.097, 0.8403], ["O", 0.9459, 0.7147, 0.8152], ["O", 0.8028, 0.2793, 0.3443], ["O", 0.0367, 0.5635, 0.65], ["O", 0.5211, 0.4515, 0.1872], ["O", 0.9569, 0.313, 0.5071], ["O", 0.4123, 0.4087, 0.009], ["O", 0.1426, 0.2851, 0.8785], ["Si", 0.907, 0.9808, 0.5085], ["Si", 0.0178, 0.2088, 0.5545], ["O", 0.1371, 0.9589, 0.6948], ["O", 0.8441, 0.9653, 0.3966], ["O", 0.9141, 0.2965, 0.8608], ["O", 0.9465, 0.4944, 0.8408], ["O", 0.267, 0.2752, 0.3486], ["Si", 0.7092, 0.9203, 0.6455], ["Si", 0.6785, 0.6732, 0.0468], ["O", 0.3207, 0.4036, 0.1958], ["Ge", 0.2472, 0.6254, 0.1223], ["Ge", 0.0973, 0.6471, 0.5583], ["O", 0.6746, 0.6463, 0.4755], ["Si", 0.3972, 0.8189, 0.7908], ["O", 0.428, 0.4181, 0.3771], ["Ge", 0.5683, 0.6936, 0.3923], ["Si", 0.922, 0.7198, 0.0905], ["O", 0.6603, 0.9115, 0.9625], ["O", 0.9329, 0.9193, 0.8191], ["Si", 0.5443, 0.4643, 0.316], ["O", 0.8574, 0.1068, 0.7199], ["Si", 0.7457, 0.5543, 0.4157], ["O", 0.047, 0.2272, 0.6791], ["O", 0.0066, 0.1026, 0.8642], ["O", 0.4707, 0.7453, 0.4783], ["Si", 0.9058, 0.4065, 0.9281], ["O", 0.7013, 0.8637, 0.7636], ["Si", 0.411, 0.4633, 0.1233], ["O", 0.6525, 0.5479, 0.0581], ["Si", 0.2411, 0.0085, 0.7543], ["O", 0.495, 0.5919, 0.3364], ["Si", 0.5636, 0.1818, 0.7887], ["Si", 0.8985, 0.0445, 0.8275], ["O", 0.674, 0.5209, 0.3159], ["O", 0.4266, 0.8023, 0.6668], ["O", 0.0218, 0.9193, 0.51], ["O", 0.2895, 0.0821, 0.4189], ["Si", 0.2528, 0.2038, 0.4518], ["Si", 0.3166, 0.3917, 0.3228], ["O", 0.4852, 0.1796, 0.1016], ["O", 0.4865, 0.1634, 0.6822], ["O", 0.6047, 0.3352, 0.0114], ["O", 0.1321, 0.1964, 0.4945], ["O", 0.8303, 0.9189, 0.5953], ["Si", 0.6366, 0.8237, 0.871], ["O", 0.8548, 0.6153, 0.3746], ["O", 0.5588, 0.9883, 0.1854], ["O", 0.3132, 0.7323, 0.8372], ["O", 0.782, 0.4554, 0.4935], ["O", 0.3307, 0.93, 0.7983], ["O", 0.6081, 0.8115, 0.326], ["O", 0.3061, 0.2579, 0.7526], ["Si", 0.365, 0.1956, 0.6592], ["Si", 0.1992, 0.7214, 0.8981], ["Si", 0.6795, 0.0375, 0.9417], ["O", 0.3019, 0.07, 0.6464], ["O", 0.3312, 0.2235, 0.9694], ["O", 0.0909, 0.7669, 0.6261], ["O", 0.2171, 0.7211, 0.0269], ["O", 0.1693, 0.5122, 0.1005], ["O", 0.498, 0.2626, 0.8586], ["O", 0.2301, 0.889, 0.5228], ["Ge", 0.2019, 0.6041, 0.3695], ["Si", 0.748, 0.1547, 0.6659], ["O", 0.1167, 0.8206, 0.877], ["Si", 0.4946, 0.8372, 0.5625], ["Si", 0.9597, 0.626, 0.3049], ["O", 0.6738, 0.7098, 0.9201], ["O", 0.9446, 0.1033, 0.5288], ["O", 0.2267, 0.6375, 0.505], ["O", 0.9486, 0.8174, 0.0085], ["O", 0.6556, 0.174, 0.2379], ["O", 0.7338, 0.3686, 0.1676], ["O", 0.7626, 0.2287, 0.5622], ["O", 0.9857, 0.3986, 0.0328], ["O", 0.8013, 0.0547, 0.9079], ["O", 0.6037, 0.7574, 0.1148], ["O", 0.9874, 0.6204, 0.0387], ["O", 0.9937, 0.5185, 0.2408], ["Si", 0.9854, 0.8202, 0.882], ["Ge", 0.0316, 0.5055, 0.1049], ["Ge", 0.4694, 0.2789, 0.996], ["Si", 0.1175, 0.8875, 0.588], ["O", 0.7982, 0.6924, 0.0931], ["O", 0.2222, 0.678, 0.2542], ["O", 0.0569, 0.6382, 0.4039], ["O", 0.6717, 0.1022, 0.0498], ["O", 0.6784, 0.0464, 0.6409], ["O", 0.1453, 0.6128, 0.8487], ["O", 0.2176, 0.4695, 0.3648], ["Ge", 0.8206, 0.3214, 0.4748], ["Ge", 0.6305, 0.8671, 0.2], ["O", 0.6211, 0.8556, 0.5771], ["O", 0.6029, 0.3453, 0.3422], ["Ge", 0.857, 0.988, 0.259], ["Si", 0.6961, 0.2949, 0.2689], ["Si", 0.2561, 0.2211, 0.8692], ["Si", 0.6879, 0.4194, 0.0555], ["O", 0.508, 0.8199, 0.8538], ["O", 0.4503, 0.9532, 0.5193], ["O", 0.5896, 0.0716, 0.8537], ["O", 0.7679, 0.9045, 0.1942]]}, "structure_after_r2scan": {"lattice_angstrom": [[12.649, -0.226, -0.276], [-0.226, 12.6, 0.322], [-0.276, 0.322, 12.29]], "sites_fractional": [["O", 0.6795, 0.2296, 0.7513], ["Ge", 0.3131, 0.9923, 0.5059], ["O", 0.3721, 0.5864, 0.0896], ["O", 0.788, 0.4152, 0.9641], ["Si", 0.5945, 0.1072, 0.1478], ["O", 0.9776, 0.7222, 0.2143], ["Ge", 0.0321, 0.232, 0.8248], ["O", 0.9468, 0.0628, 0.1993], ["O", 0.3352, 0.2447, 0.5375], ["Ge", 0.0103, 0.606, 0.7858], ["O", 0.2154, 0.0885, 0.8344], ["O", 0.9457, 0.7242, 0.8017], ["O", 0.8067, 0.2789, 0.3502], ["O", 0.0333, 0.5653, 0.6491], ["O", 0.5188, 0.4618, 0.1831], ["O", 0.9663, 0.3145, 0.5086], ["O", 0.4077, 0.3991, 0.0067], ["O", 0.1533, 0.2772, 0.8792], ["Si", 0.896, 0.9866, 0.5121], ["Si", 0.0203, 0.207, 0.559], ["O", 0.1379, 0.9551, 0.6863], ["O", 0.8314, 0.9814, 0.3964], ["O", 0.9245, 0.3056, 0.8532], ["O", 0.9293, 0.5068, 0.8369], ["O", 0.2507, 0.2831, 0.3436], ["Si", 0.7003, 0.9307, 0.6491], ["Si", 0.6856, 0.6725, 0.0525], ["O", 0.3178, 0.4102, 0.1925], ["Ge", 0.2503, 0.6261, 0.1258], ["Ge", 0.1007, 0.6454, 0.5549], ["O", 0.6863, 0.6422, 0.4779], ["Si", 0.3905, 0.8186, 0.7887], ["O", 0.4358, 0.4013, 0.3727], ["Ge", 0.5708, 0.6855, 0.4027], ["Si", 0.9284, 0.7205, 0.0866], ["O", 0.6476, 0.9095, 0.9726], ["O", 0.9383, 0.9287, 0.8138], ["Si", 0.5486, 0.4593, 0.3147], ["O", 0.8548, 0.1155, 0.731], ["Si", 0.7531, 0.5571, 0.4146], ["O", 0.0516, 0.2197, 0.6861], ["O", 0.0013, 0.1082, 0.8862], ["O", 0.4779, 0.7309, 0.4903], ["Si", 0.9049, 0.4078, 0.9231], ["O", 0.6953, 0.8747, 0.7718], ["Si", 0.4082, 0.4627, 0.115], ["O", 0.6702, 0.5455, 0.0567], ["Si", 0.2413, 0.004, 0.7503], ["O", 0.4998, 0.5804, 0.3488], ["Si", 0.5655, 0.1846, 0.7904], ["Si", 0.8981, 0.0458, 0.8381], ["O", 0.6762, 0.5207, 0.3164], ["O", 0.4107, 0.8107, 0.661], ["O", 0.0037, 0.9199, 0.5115], ["O", 0.282, 0.0901, 0.4108], ["Si", 0.2447, 0.2052, 0.4477], ["Si", 0.3186, 0.3928, 0.3221], ["O", 0.4939, 0.1724, 0.101], ["O", 0.4867, 0.1652, 0.6814], ["O", 0.6005, 0.3408, 0.016], ["O", 0.1303, 0.19, 0.4996], ["O", 0.8174, 0.9267, 0.5994], ["Si", 0.6299, 0.8269, 0.8762], ["O", 0.8595, 0.623, 0.371], ["O", 0.5658, 0.9808, 0.1852], ["O", 0.306, 0.7309, 0.8356], ["O", 0.7972, 0.4583, 0.4931], ["O", 0.3308, 0.9288, 0.8021], ["O", 0.6011, 0.8066, 0.3309], ["O", 0.3076, 0.2486, 0.7464], ["Si", 0.3659, 0.1922, 0.6549], ["Si", 0.195, 0.7233, 0.8972], ["Si", 0.6803, 0.0335, 0.9483], ["O", 0.3059, 0.0644, 0.6405], ["O", 0.3396, 0.2089, 0.9651], ["O", 0.091, 0.7641, 0.6163], ["O", 0.2134, 0.7236, 0.0286], ["O", 0.1591, 0.5199, 0.126], ["O", 0.504, 0.2627, 0.8578], ["O", 0.2126, 0.8962, 0.5063], ["Ge", 0.2155, 0.6058, 0.3757], ["Si", 0.7472, 0.1624, 0.6722], ["O", 0.1186, 0.8237, 0.869], ["Si", 0.4853, 0.8356, 0.5579], ["Si", 0.9633, 0.6224, 0.3034], ["O", 0.6724, 0.7144, 0.9243], ["O", 0.9402, 0.1055, 0.5365], ["O", 0.2315, 0.6393, 0.5134], ["O", 0.9566, 0.8175, 0.0005], ["O", 0.6627, 0.1689, 0.2424], ["O", 0.7408, 0.3671, 0.1687], ["O", 0.7671, 0.2405, 0.5689], ["O", 0.9876, 0.4022, 0.0305], ["O", 0.8015, 0.0372, 0.9165], ["O", 0.6106, 0.7448, 0.1236], ["O", 0.9783, 0.619, 0.0342], ["O", 0.977, 0.513, 0.2424], ["Si", 0.9891, 0.8245, 0.8726], ["Ge", 0.0238, 0.5071, 0.1091], ["Ge", 0.4708, 0.2757, 0.9951], ["Si", 0.1087, 0.888, 0.5796], ["O", 0.8046, 0.7013, 0.0983], ["O", 0.2463, 0.6802, 0.2586], ["O", 0.0659, 0.6293, 0.4006], ["O", 0.6795, 0.1009, 0.0537], ["O", 0.6758, 0.0563, 0.6422], ["O", 0.1345, 0.6159, 0.8538], ["O", 0.2366, 0.4744, 0.3742], ["Ge", 0.831, 0.3269, 0.4775], ["Ge", 0.6326, 0.859, 0.2021], ["O", 0.6077, 0.8679, 0.5821], ["O", 0.6078, 0.3406, 0.3358], ["Ge", 0.851, 0.995, 0.2566], ["Si", 0.7002, 0.2914, 0.2707], ["Si", 0.2589, 0.21, 0.8649], ["Si", 0.6943, 0.4178, 0.0524], ["O", 0.5036, 0.8149, 0.8509], ["O", 0.4344, 0.9415, 0.4938], ["O", 0.5916, 0.0725, 0.8564], ["O", 0.768, 0.899, 0.1985]]}, "run_times": ["r²SCAN and HSE06 on the channel's crystal in our DFT code (8 atoms): 8 s on 16 vCPUs (Intel Xeon).", "melt, quench and vibrations of the glass with PET-MAD, 6 runs (120 atoms): 1,180 to 2,224 s each on 4 vCPUs (AMD EPYC, Intel Xeon).", "r²SCAN relaxation of the glass in our DFT code, 6 runs (120 atoms): 95 to 246 s each on 16 vCPUs (AMD EPYC, Intel Xeon).", "levels of the glass in our DFT code, once with HSE06 and twice with dielectric-dependent PBE0, 6 runs (120 atoms): 286 to 622 s each on 16 vCPUs (AMD EPYC).", "melt and quench of the insulator on the channel with PET-MAD, 10 runs (288 atoms): 823 to 2,573 s each on 16 vCPUs (AMD EPYC, Intel Xeon).", "r²SCAN relaxation of the stack in our DFT code, 10 runs (384 atoms): 162 to 491 s each on 16 vCPUs (AMD EPYC, Intel Xeon)."]}